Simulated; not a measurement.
{"material": "amorphous Ni₆₃Al₂₉Ta₈", "nominal_atomic_percent": {"Al": 29.0, "Ni": 63.0, "Ta": 8.0}, "how_its_cells_were_made": "The learned potential PET-MAD-S 1.6 cooled 6 melts of about 100 atoms (starting temperature 1700 to 2600 K) at 21 to 62 K/ps, with its pressure corrected to DFT's, to 45% of their starting temperature, and then to 300 K in a few ps. VASP, in r²SCAN at one k-point, without spin, then relaxed each glass's atoms and volume at 0 K. So fast a quench leaves more disorder than a real glass has, and the composition may really crystallise or unmix.", "cells": 6, "density": {"method": "The volume that VASP's r²SCAN gave after the learned potential's quench.", "known_error": "Against 31 measured amorphous metals it was 3% high on average, and its root-mean-square error in a change was 9%.", "g_per_cm3": 8.17}, "resistivity": {"method": "Calculated by the Kubo–Greenwood formula, in r²SCAN without spin, by our plane-wave PAW DFT code, at 500 eV on a shifted 3×3×3 mesh. The formula's delta function is broadened to a half-width of 0.1 eV at 1/e of its height. The cells' conductivities are averaged over the axes and then over the cells. The structure is VASP's relaxed one, with no thermal motion, so the temperature enters only by the Fermi function. Spin–orbit coupling, localisation beyond the cell, and a real sample's impurities, voids and surfaces are left out.", "known_error": "It narrowly missed our bar on 93 measured amorphous metals with under 40% of Mn, Fe and Co. It was about 10% low on average, and the root-mean-square error of the logarithm was 26% (32% among films), against 53% for one constant. By a split made afterwards, the 71 that are based on transition metals give 21% against 28%, with 83% of clearly different pairs in the right order, where our bar is 85%. All ten that measure over 300 µΩ cm came out at 0.4 to 0.7 of that. Only one of the 93 held nitrogen, and none was a boride or phosphide of an early transition metal.", "numerical_tests": "In tests on other cells, a 4×4×4 mesh moved seven resistivities by −2 to +7%. In PBEsol, 200 atoms moved three glasses' by about 1%, and raised a better conductor's by 19%. Our own sum on VASP's matrix elements agreed within 3% in three cells, in r²SCAN and PBEsol.", "cautions": ["Some of these results are doubtful; see the notes after them."], "at_300_k_microohm_cm": 138.0, "its_standard_error_over_the_cells": 5.0, "by_cell_microohm_cm": {"1": 159.0, "2": 150.0, "3": 135.0, "4": 122.0, "5": 135.0, "6": 133.0}, "at_other_broadenings_microohm_cm": {"0.05 eV": 145.0, "0.2 eV": 137.0, "0.4 eV": 145.0}, "notes_on_the_results": {"cautions": ["In cells 2 and 5, Bragg reflections are stronger than in most of our glasses, and such partial order can lower the resistivity.", "In cells 2 and 4, the program found no broadening at which the conductivity is level at 300 K.", "Among the checked alloys that were calculated at 100 to 200 µΩ cm, one constant did as well as this method (22%), so a small difference from another such alloy may not be real."]}}, "thermal_conductivity": {"method": "The electrons' part is from the same Kubo–Greenwood sums, in r²SCAN without spin, by our plane-wave PAW DFT code. The vibrations' part is by the harmonic theory of Allen and Feldman, in r²SCAN without spin, by our plane-wave PAW DFT code. That relaxed the atoms of cells 1 and 2 again, and found the force constants by perturbation theory, at 500 eV and Γ with the levels smeared by 0.2 eV. They were interpolated to 4×4×4 wavevectors, and the theory's delta function was given a standard deviation of 0.65 to 0.68 meV. The structure is frozen at every temperature. Anharmonicity and the long free paths of sound waves are left out.", "known_error": "It failed our check on 17 totals from laboratories, with a root-mean-square error of the logarithm of 44%, against 42% for a guess from one resistivity for all. Without one paper's three Fe–Sn films, whose values are indirect, those are 27 and 39%. By a split made afterwards, the seven non-magnetic ones, all bulk glasses of Zr or Pd, give 9 and 15%, but are too few to judge by. The electrons' part has the resistivity's error. In five non-magnetic glasses the vibrations' part was 0.4 to 0.8 of what the measured total leaves after the Wiedemann–Franz law. Only room temperature was compared.", "total_at_300_k_w_per_m_k": 6.06, "electrons_part_at_300_k_w_per_m_k": 5.38, "their_lorenz_number_v2_per_k2": 2.47e-08, "vibrations_part_at_300_k_w_per_m_k": 0.68, "total_by_temperature_w_per_m_k": {"100 K": 2.25, "150 K": 3.25, "200 K": 4.2, "250 K": 5.13, "300 K": 6.06, "400 K": 7.91, "500 K": 9.73, "600 K": 11.5}}, "thermopower": {"method": "The same Kubo–Greenwood sums, in r²SCAN without spin, by our plane-wave PAW DFT code.", "known_error": "It isn't converged in the mesh or the broadening, and halving or doubling that flipped its sign in about a third of 270 alloys. In three papers' nine glasses, eight of them based on Ca or Ga, its sign was right, and its root-mean-square error was 4 µV/K, against 6 for guessing zero. It didn't follow their changes with composition.", "at_300_k_microvolt_per_k": -0.3, "its_standard_error_over_the_cells": 2.0, "at_other_broadenings_microvolt_per_k": {"0.05 eV": 1.0, "0.2 eV": 0.5}}, "density_of_states": {"method": "Our sums over the same levels, in r²SCAN without spin, by our plane-wave PAW DFT code, each broadened by exp(−x²/s²) with s = 0.15 eV, and counting both spins.", "known_error": "It wasn't checked against measurements. A measured Sommerfeld coefficient is larger than the bare one, by the electrons' coupling to vibrations and spins.", "at_the_fermi_level_per_ev_and_atom": 0.58, "bare_sommerfeld_coefficient_mj_per_k2_and_mole_of_atoms": 1.4, "by_depth_below_the_fermi_level_per_ev_and_atom": {"0.5 eV": 0.94, "1 eV": 1.81, "1.5 eV": 2.0, "2 eV": 1.74, "2.5 eV": 1.89, "3 eV": 1.78, "3.5 eV": 1.18, "4 eV": 0.84, "4.5 eV": 0.6, "5 eV": 0.42, "5.5 eV": 0.3, "6 eV": 0.24, "6.5 eV": 0.2, "7 eV": 0.18, "7.5 eV": 0.16, "8 eV": 0.13}}, "thermodynamics": {"method": "Our harmonic sums over the modes of cells 1 and 2, in r²SCAN without spin, by our plane-wave PAW DFT code, at constant volume and with no part for electrons or spins.", "known_error": "They weren't checked against measurements. They leave out anharmonicity, expansion, the glass transition and the configurational entropy.", "heat_capacity_j_per_g_k": {"100 K": 0.215, "150 K": 0.296, "200 K": 0.34, "250 K": 0.365, "300 K": 0.38, "400 K": 0.397, "500 K": 0.405, "600 K": 0.41}, "vibrational_entropy_at_300_k_j_per_k_and_mole_of_atoms": 28.6, "zero_point_energy_mev_per_atom": 39.9}, "notes_on_the_results": {"remarks": ["2 of the 6 melts showed Bragg peaks at first, and ended amorphous only when cooled again, faster."]}, "run_times": ["r²SCAN ground state and Kubo–Greenwood sums in our DFT code, 6 runs (97 to 103 atoms): 152 to 214 s each on 16 vCPUs (AMD EPYC).", "r²SCAN relaxation, perturbation theory and Allen–Feldman sums in our DFT code, 2 runs (97 to 103 atoms): 542 to 632 s each on 16 vCPUs (AMD EPYC)."]}